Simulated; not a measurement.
{"series": "Wet etching by peracetic acid, as an oxidant, with 3 further water molecules: MH₂–M′ in a ten-atom cage, as on a (100) face", "what_changes": "the elements", "about": "These values are gathered from the members' own records, and the series may have further members that aren't given here. A pair of members is compared in the methods that have both. The methods disagree on it if two put it in opposite orders, each by more than any stated margin, and it's otherwise too close to tell if one is within that margin. Signs are counted likewise. A percentage is null where the mean size is within the margin. Agreement between methods doesn't show that they're right.", "quantities": [{"quantity": "the free-energy barrier at 25 °C, in kJ/mol, as the largest rise from the separate reactants, their complex or an intermediate", "methods_and_checks": ["Each cluster is a free molecule, whose name gives the bond that breaks after a dash, or as atoms 1 and 2 of its SMILES, and one step's rate isn't a film's etch rate. The functionals' values are def2-TZVPD single points by PySCF 2.15.1, in SMD water unless another continuum is named, on B3LYP-D4's structures, which a learned potential proposed, and with B3LYP-D4's vibrations. Any CCSD(T) is Psi4 1.11's DLPNO, with MP2's correction to the basis limit and ωB97M-V's solvation. The separate reactants are the cluster alone, and the etchant with its waters, each at 1 mol/L but for water, which is pure. Every method's barrier is along the path whose top is the lowest found by ωB97M-V, though it may start from a minimum beside that path, and every method's highest free energy is on that same path, which needn't be the lowest by the other methods. These calculations missed their check against measurements. ωB97M-V's barriers are 13 kJ/mol (17%) off on average for molecules in water, and order 49 of 53 clearly different pairs rightly, but its differences are about as far off as the measured ones are large. Against films' etch rates it's 27 kJ/mol (30%) off for Si, Ge and their compounds, and 44 (54%) too low for metals' oxides. It orders only 24 of 35 clear pairs of films rightly, and wrongly makes nitride faster than silica in dilute HF, and Ge slower than Si in H₂O₂.", "In our oxidations by peroxides, ωB97M-V is on average 14 kJ/mol (about 12% of the barrier) above CCSD(T) at 100 highest saddles whose O–O is over 1.7 Å, by up to 49, but on average level with it at 292 shorter ones. So a barrier with a long O–O is probably too high, and its choice between two mechanisms with unlike O–O lengths is unreliable.", "The products' complex is the lowest oxidised form that was found, which may lie further steps beyond the last saddle."], "members": [{"member": "SiH₂–Si on an edge of a ten-atom cage cut from silicon and capped with H, as on a (100) face", "note": "Oxidation in one step.", "ωB97M-V": 120.6, "PBE0-D3(BJ)": 105.6, "r²SCAN-D4": 76.6, "LC-ωPBE-D3(BJ)": 142.0, "ωB97M-V in C-PCM": 138.9}, {"member": "SiH₂–Ge on an edge of a ten-atom cage cut from silicon and capped with H, as on a (100) face, with Si elsewhere", "note": "Oxidation in one step. Its record lists a doubt.", "ωB97M-V": 116.5, "PBE0-D3(BJ)": 102.0, "r²SCAN-D4": 73.9, "LC-ωPBE-D3(BJ)": 137.6, "ωB97M-V in C-PCM": 134.2}, {"member": "GeH₂–Si on an edge of a ten-atom cage cut from silicon and capped with H, as on a (100) face, with Si elsewhere", "note": "Oxidation in several steps.", "ωB97M-V": 111.3, "PBE0-D3(BJ)": 104.7, "LC-ωPBE-D3(BJ)": 131.7, "ωB97M-V in C-PCM": 126.1}]}, {"quantity": "the path's highest free energy above the separate reactants at 25 °C, in kJ/mol", "methods_and_checks": ["Each cluster is a free molecule, whose name gives the bond that breaks after a dash, or as atoms 1 and 2 of its SMILES, and one step's rate isn't a film's etch rate. The functionals' values are def2-TZVPD single points by PySCF 2.15.1, in SMD water unless another continuum is named, on B3LYP-D4's structures, which a learned potential proposed, and with B3LYP-D4's vibrations. Any CCSD(T) is Psi4 1.11's DLPNO, with MP2's correction to the basis limit and ωB97M-V's solvation. The separate reactants are the cluster alone, and the etchant with its waters, each at 1 mol/L but for water, which is pure. Every method's barrier is along the path whose top is the lowest found by ωB97M-V, though it may start from a minimum beside that path, and every method's highest free energy is on that same path, which needn't be the lowest by the other methods. These calculations missed their check against measurements. ωB97M-V's barriers are 13 kJ/mol (17%) off on average for molecules in water, and order 49 of 53 clearly different pairs rightly, but its differences are about as far off as the measured ones are large. Against films' etch rates it's 27 kJ/mol (30%) off for Si, Ge and their compounds, and 44 (54%) too low for metals' oxides. It orders only 24 of 35 clear pairs of films rightly, and wrongly makes nitride faster than silica in dilute HF, and Ge slower than Si in H₂O₂.", "In our oxidations by peroxides, ωB97M-V is on average 14 kJ/mol (about 12% of the barrier) above CCSD(T) at 100 highest saddles whose O–O is over 1.7 Å, by up to 49, but on average level with it at 292 shorter ones. So a barrier with a long O–O is probably too high, and its choice between two mechanisms with unlike O–O lengths is unreliable.", "The products' complex is the lowest oxidised form that was found, which may lie further steps beyond the last saddle."], "members": [{"member": "SiH₂–Si on an edge of a ten-atom cage cut from silicon and capped with H, as on a (100) face", "ωB97M-V": 120.6, "PBE0-D3(BJ)": 105.6, "r²SCAN-D4": 76.6, "LC-ωPBE-D3(BJ)": 142.0, "ωB97M-V in C-PCM": 138.9}, {"member": "SiH₂–Ge on an edge of a ten-atom cage cut from silicon and capped with H, as on a (100) face, with Si elsewhere", "ωB97M-V": 116.5, "PBE0-D3(BJ)": 102.0, "r²SCAN-D4": 73.9, "LC-ωPBE-D3(BJ)": 137.6, "ωB97M-V in C-PCM": 134.2}, {"member": "GeH₂–Si on an edge of a ten-atom cage cut from silicon and capped with H, as on a (100) face, with Si elsewhere", "ωB97M-V": 111.3, "PBE0-D3(BJ)": 104.7, "LC-ωPBE-D3(BJ)": 131.7, "ωB97M-V in C-PCM": 126.1}]}, {"quantity": "the free energy of the whole reaction with the neutral reagent, between separate molecules with no explicit water at 25 °C, in kJ/mol", "methods_and_checks": ["Each cluster is a free molecule, whose name gives the bond that breaks after a dash, or as atoms 1 and 2 of its SMILES, and one step's rate isn't a film's etch rate. The functionals' values are def2-TZVPD single points by PySCF 2.15.1, in SMD water unless another continuum is named, on B3LYP-D4's structures, which a learned potential proposed, and with B3LYP-D4's vibrations. Any CCSD(T) is Psi4 1.11's DLPNO, with MP2's correction to the basis limit and ωB97M-V's solvation. The separate reactants are the cluster alone, and the etchant with its waters, each at 1 mol/L but for water, which is pure.", "Against eight measured equilibria, ωB97M-V's net reactions are 28 kJ/mol (109%) too favourable for the four in which HF replaces a borate's OH, and 6 (47%) off on average for the rest."], "members": [{"member": "SiH₂–Si on an edge of a ten-atom cage cut from silicon and capped with H, as on a (100) face", "ωB97M-V": -466.8, "PBE0-D3(BJ)": -439.4, "r²SCAN-D4": -446.8, "LC-ωPBE-D3(BJ)": -456.5, "CCSD(T)": -468.9, "ωB97M-V in C-PCM": -466.9}, {"member": "SiH₂–Ge on an edge of a ten-atom cage cut from silicon and capped with H, as on a (100) face, with Si elsewhere", "ωB97M-V": -397.7, "PBE0-D3(BJ)": -374.7, "r²SCAN-D4": -380.3, "LC-ωPBE-D3(BJ)": -390.3, "ωB97M-V in C-PCM": -394.5}, {"member": "GeH₂–Si on an edge of a ten-atom cage cut from silicon and capped with H, as on a (100) face, with Si elsewhere", "ωB97M-V": -395.4, "PBE0-D3(BJ)": -372.4, "r²SCAN-D4": -377.8, "LC-ωPBE-D3(BJ)": -388.7, "ωB97M-V in C-PCM": -392.3}], "agreement": {"margin": 4.0, "all methods": {"on_each_member's_sign": {"agree": 3, "disagree": 0}, "on_each_pair's_order": {"agree": 2, "disagree": 0, "too_close_to_tell": 1}}, "PBE0-D3(BJ) against ωB97M-V": {"on_each_member's_sign": {"agree": 3, "disagree": 0}, "on_each_pair's_order": {"agree": 2, "disagree": 0, "too_close_to_tell": 1}, "mean_difference": 24.5, "mean_absolute_difference_as_percent_of_the_mean_size": 5.8, "mean_absolute_difference_in_changes_between_members_as_percent_of_their_mean_size": 6.2}, "r²SCAN-D4 against ωB97M-V": {"on_each_member's_sign": {"agree": 3, "disagree": 0}, "on_each_pair's_order": {"agree": 2, "disagree": 0, "too_close_to_tell": 1}, "mean_difference": 18.3, "mean_absolute_difference_as_percent_of_the_mean_size": 4.4, "mean_absolute_difference_in_changes_between_members_as_percent_of_their_mean_size": 3.6}, "LC-ωPBE-D3(BJ) against ωB97M-V": {"on_each_member's_sign": {"agree": 3, "disagree": 0}, "on_each_pair's_order": {"agree": 2, "disagree": 0, "too_close_to_tell": 1}, "mean_difference": 8.13, "mean_absolute_difference_as_percent_of_the_mean_size": 1.9, "mean_absolute_difference_in_changes_between_members_as_percent_of_their_mean_size": 5.0}, "ωB97M-V in C-PCM against ωB97M-V": {"on_each_member's_sign": {"agree": 3, "disagree": 0}, "on_each_pair's_order": {"agree": 2, "disagree": 0, "too_close_to_tell": 1}, "mean_difference": 2.07, "mean_absolute_difference_as_percent_of_the_mean_size": 0.5, "mean_absolute_difference_in_changes_between_members_as_percent_of_their_mean_size": 4.6}}}]}